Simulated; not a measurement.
{"reaction": "Co(MeCp)(chd) → Co(chd) + MeCp", "what": "Loss of MeCp from (1,3-cyclohexadiene)(methylcyclopentadienyl)cobalt as a radical, in the gas", "ligands": {"MeCp": "methylcyclopentadienyl", "chd": "1,3-cyclohexadiene"}, "about": "Each species is calculated as one uncharged molecule in vacuum, in its lowest form found, whatever its form in a real solid, liquid or vapour. Molecules are chosen to fill series, and some have never been made.", "series": ["Loss of MeCp from M(MeCp)(chd) as a radical, in the gas", "Loss of X from Co(chd)X as a radical, in the gas", "Loss of MeCp from Co(MeCp)Z (Z neutral) as a radical, in the gas"], "method": {"program": "The DFT code, in Gaussian basis sets, with all electrons and scalar relativity (X2C).", "structures": "Shapes, conformers and spins were searched with the learned potential OrbMol-v2. The lowest few of each spin were then relaxed in PBE0-D3(BJ), which also gave the harmonic vibrations. That used x2c-TZVPPall on C and H, and the energies' basis on other atoms.", "energies": "Single points on those structures, each with a search for lower electronic states, in x2c-TZVPPall (quadruple zeta from K on) with added diffuse functions, and with no counterpoise correction. Open shells are unrestricted, and so is a singlet where that lowers it. Each species has the spin that is lowest in ωB97M-V, which is the main method. ωB97M(2) is a double hybrid. Its second-order term can fail badly for a partly filled d shell, above all in the first row.", "CCSD(T)": "On restricted Hartree–Fock orbitals, in x2c-TZVPPall, plus MP2's change on going to x2c-QZVPPall with added diffuse functions. Hf to Hg instead have cc-pwCVTZ-PP and cc-pwCVQZ-PP, with core potentials. The valence is correlated, with any shells just under it, and the rest is frozen. It isn't extrapolated to a complete basis.", "thermal_terms": "An ideal gas at 1 bar, of rigid rotors with PBE0-D3(BJ)'s unscaled harmonic vibrations. The entropy of modes under about 100 cm⁻¹ is damped by Grimme's formula. Only one conformer counts, so entropies and free energies of floppy molecules are rough. All the methods share these terms, and the spin–orbit shift.", "charges_and_bond_orders": "Intrinsic charges and spin populations come from the DFT code's own form of intrinsic atomic orbitals, and bond orders are Wiberg–Mayer indices in similar orbitals.", "spin_orbit_coupling": "Only degenerate radicals' first-order lowering is counted, from their PBE0 orbitals, or for a free atom from the DFT code's built-in PBE atom."}, "check_against_measurements": "This reaction counts as unchecked, as the check had too few cases like it. On 30 measured transition metals' bond enthalpies (nearly all to F, Cl or methyl, and none of them to Zr or Hf), ωB97M-V is off by a mean of 18 kJ/mol (4.8%), and passes the marks that were set beforehand.", "check_of_the_search": "Of 139 random reactions that were searched again, with 2.5 times the effort and other random starts, 0 of 263 species and 2 of 32 saddles came out over 4 kJ/mol lower. The largest fall in a barrier was 41 kJ/mol (13%). The reaction enthalpies moved by a mean of 0.1 kJ/mol (0.04%). That leaves out 1 whose repeat hadn't ended.", "doubts": ["Some of these results are doubtful; see the notes after them."], "products_less_reactants": {"enthalpy_at_298_K_kJ_per_mol": {"ωB97M-V": 406.7, "PBE0-D3(BJ)": 386.1, "r²SCAN-D4": 435.2, "ωB97M(2)": 626.3, "CCSD(T)": 499.4}, "agreement": "The 5 values agree on its sign. They span 240 kJ/mol, or 59% of ωB97M-V's.", "its_parts_kJ_per_mol": {"ωB97M-V electronic energy": 423.0, "spin–orbit shift": 0.0, "PBE0-D3(BJ) zero-point energy": -20.6, "heating to 298 K": 4.3}, "PBE0-D3(BJ)_entropy_at_298_K_J_per_mol_K": 226, "ωB97M-V_Gibbs_energy_at_1_bar_kJ_per_mol": {"298 K": 339, "500 K": 293, "700 K": 247}, "D3(BJ)_dispersion's_part_of_PBE0's_value_kJ_per_mol": 22.4}, "the_broken_bond_in_PBE0-D3(BJ)": {"ligand": "MeCp", "binds": "by 5 of its 5 possible donor atoms", "distances_Å": {"Co–C": [2.029, 2.031, 2.048, 2.079, 2.083]}, "sum_of_those_bonds'_orders": 1.2, "ligand's_intrinsic_charge_e": -0.42, "ligand's_Bader_charge_e": -0.31, "electronic_energy_to_part_the_unrelaxed_fragments_kJ_per_mol": 462, "their_relaxation_afterwards_kJ_per_mol": {"the rest": -42, "the ligand": -17}}, "ceilings_on_the_rate": {"method": "A rough ceiling, as no path was searched: the equilibrium constant, times the rate at which the two products would rejoin if every collision of hard spheres 5 Å across did so, and at most kT/h. A barrier to rejoining, a change of spin or the need to line up makes the real rate lower, perhaps by powers of ten. It's the forward rate alone, in the high-pressure limit, so a small molecule at a reactor's pressure can be far slower, and a surface far faster. The rates aren't checked against measurements, and an error of 10 kJ/mol changes one 8-fold at 300 °C. The methods share their entropies, whose error can be tenfold too, and isn't in the spread.", "200 °C": {"log10_of_the_rate_per_s": {"ωB97M-V": -23.3, "PBE0-D3(BJ)": -21.0, "r²SCAN-D4": -26.4, "ωB97M(2)": -47.5, "CCSD(T)": -33.5}, "spread_across_methods_in_powers_of_ten": 26.5, "in_ωB97M-V": {"set_by": "the products' parting", "ΔH_kJ_per_mol": 407, "log10_of_the_prefactor_of_exp(−ΔH/RT)_per_s": 21.6}}, "300 °C": {"log10_of_the_rate_per_s": {"ωB97M-V": -15.4, "PBE0-D3(BJ)": -13.6, "r²SCAN-D4": -18.0, "ωB97M(2)": -35.5, "CCSD(T)": -23.9}, "spread_across_methods_in_powers_of_ten": 21.9, "in_ωB97M-V": {"set_by": "the products' parting", "ΔH_kJ_per_mol": 406, "log10_of_the_prefactor_of_exp(−ΔH/RT)_per_s": 21.6}}, "400 °C": {"log10_of_the_rate_per_s": {"ωB97M-V": -10.0, "PBE0-D3(BJ)": -8.4, "r²SCAN-D4": -12.2, "ωB97M(2)": -27.0, "CCSD(T)": -17.1}, "spread_across_methods_in_powers_of_ten": 18.6, "in_ωB97M-V": {"set_by": "the products' parting", "ΔH_kJ_per_mol": 405, "log10_of_the_prefactor_of_exp(−ΔH/RT)_per_s": 21.5}}}, "species": [{"species": "Co(MeCp)(chd)", "name": "(1,3-cyclohexadiene)(methylcyclopentadienyl)cobalt", "formula": "C12H15Co", "spin": "singlet", "spins_tried": ["singlet", "triplet"], "starts_relaxed": {"by the learned potential": 98, "by DFT, until clearly higher": 7}, "in_PBE0-D3(BJ)": {"bonds_to_the_centre": [{"ligand": "MeCp", "count": 1, "binds": "by 5 of its 5 possible donor atoms", "distances_Å": {"Co–C": [2.029, 2.031, 2.048, 2.079, 2.083]}, "sum_of_those_bonds'_orders": 1.2, "ligand's_intrinsic_charge_e": -0.42}, {"ligand": "chd", "count": 1, "binds": "by 4 of its 4 possible donor atoms", "distances_Å": {"Co–C": [1.953, 1.954, 1.998, 2.001]}, "sum_of_those_bonds'_orders": 1.8, "ligand's_intrinsic_charge_e": -0.43}], "angles_degrees": {"MeCp–Co–chd": [175]}, "centre's_charge_e": {"intrinsic": 0.85, "Bader": 0.66}, "dipole_moment_D": 0.63, "highest_filled_level_eV": -5.61, "orbital_gap_eV": 5.34, "zero_point_energy_kJ_per_mol": 625.0, "entropy_at_298_K_J_per_mol_K": 444, "strongest_harmonic_infrared_bands_[cm⁻¹,km/mol]": [[3008, 28], [3023, 126], [3047, 31], [3084, 36], [3144, 45]], "atoms_Å": "Co 0.000 0.000 0.000; C 0.807 -1.810 -0.436; C 1.346 -1.326 0.791; C 2.786 -1.092 1.088; C 0.266 -1.168 1.704; C -0.933 -1.534 1.048; C -0.600 -1.920 -0.276; H 1.371 -2.039 -1.326; H 3.335 -0.815 0.188; H 3.244 -1.997 1.495; H 2.915 -0.297 1.824; H 0.354 -0.801 2.715; H -1.927 -1.495 1.466; H -1.300 -2.223 -1.039; C -0.038 1.412 -2.514; C 1.282 1.807 -1.848; C 1.207 1.550 -0.364; C 0.059 1.913 0.390; C -1.166 1.552 -0.227; C -1.006 0.899 -1.478; H -0.478 2.260 -3.052; H 0.129 0.633 -3.261; H 2.111 1.232 -2.268; H 1.518 2.862 -2.035; H 2.157 1.585 0.163; H 0.098 2.273 1.410; H -2.110 1.621 0.299; H -1.886 0.398 -1.873"}}, {"species": "Co(chd)", "name": "(1,3-cyclohexadiene)cobalt", "formula": "C6H8Co", "spin": "quartet", "⟨S²⟩_in_ωB97M-V": 3.784, "spins_tried": ["doublet", "quartet"], "electronic_energies_of_other_low_spins_over_this_one_kJ_per_mol": {"broken-symmetry doublet (a mixture of spins, with ⟨S²⟩ = 1.09 in ωB97M-V)": {"ωB97M-V": 18.1, "PBE0-D3(BJ)": 38.6, "r²SCAN-D4": 34.8, "ωB97M(2)": -16.6}}, "starts_relaxed": {"by the learned potential": 82, "by DFT, until clearly higher": 4}, "in_PBE0-D3(BJ)": {"bonds_to_the_centre": [{"ligand": "chd", "count": 1, "binds": "by 4 of its 4 possible donor atoms", "distances_Å": {"Co–C": [2.07, 2.071, 2.126, 2.126]}, "sum_of_those_bonds'_orders": 1.49, "ligand's_intrinsic_charge_e": -0.64}], "centre's_charge_e": {"intrinsic": 0.65, "Bader": 0.47}, "centre's_intrinsic_spin_population": 2.79, "dipole_moment_D": 0.71, "highest_filled_level_eV": -4.52, "orbital_gap_eV": 2.89, "zero_point_energy_kJ_per_mol": 323.4, "entropy_at_298_K_J_per_mol_K": 350, "strongest_harmonic_infrared_bands_[cm⁻¹,km/mol]": [[577, 46], [1202, 77], [1278, 56], [1469, 54], [3024, 119]], "atoms_Å": "Co 0.000 0.000 0.000; C -2.207 0.775 -1.389; C -2.715 0.146 -0.066; C -1.789 -0.925 0.479; C -1.110 -1.760 -0.434; C -0.647 -1.187 -1.641; C -0.890 0.185 -1.860; H -2.110 1.857 -1.285; H -2.954 0.610 -2.174; H -3.697 -0.310 -0.242; H -2.870 0.918 0.690; H -2.042 -1.329 1.452; H -0.758 -2.740 -0.132; H 0.059 -1.729 -2.260; H -0.436 0.656 -2.724"}}, {"species": "MeCp", "name": "methylcyclopentadienyl radical", "formula": "C6H7", "smiles": "CC1=CC=C[CH]1", "spin": "doublet", "⟨S²⟩_in_ωB97M-V": 0.765}], "notes_on_the_results": {"doubts": ["ωB97M-V's reaction energy is 93 kJ/mol below CCSD(T)'s 516 (both electronic), so the main value is unsure.", "The reaction energy by ωB97M(2) lies 191 kJ/mol outside the range of ωB97M-V, PBE0-D3(BJ) and r²SCAN-D4. Either side may be wrong, as where one determinant describes a species badly.", "The methods disagree on the spin of Co(chd): the broken-symmetry doublet (a mixture of spins, with ⟨S²⟩ = 1.09 in ωB97M-V) is lower in ωB97M(2). Every value is for the quartet.", "CCSD(T) is unsure for Co(MeCp)(chd), whose T1 diagnostic is 0.041.", "CCSD(T) is unsure for Co(chd), whose T1 diagnostic is 0.069."]}, "run_times": ["search over shapes, conformers and spins, with the learned potential OrbMol-v2, 3 runs (13 to 28 atoms): 31 to 520 s each on 4 vCPUs (AMD EPYC).", "PBE0-D3(BJ) relaxations and vibrations, in the DFT code (28 atoms): 1,432 s on 16 vCPUs (AMD EPYC).", "single points in four functionals, with PBE0's charges and bond orders, in the DFT code (28 atoms): 641 s on 16 vCPUs (AMD EPYC).", "PBE0-D3(BJ) relaxations and vibrations, in the DFT code (15 atoms): 909 s on 8 vCPUs (AMD EPYC).", "single points in four functionals, with PBE0's charges and bond orders, in the DFT code, 2 runs (15 atoms): 340 to 483 s each on 8 vCPUs (AMD EPYC).", "PBE0-D3(BJ) relaxations and vibrations, in the DFT code (13 atoms): 57 s on 4 vCPUs (AMD EPYC).", "single points in four functionals, with PBE0's charges and bond orders, in the DFT code (13 atoms): 67 s on 4 vCPUs (AMD EPYC).", "CCSD(T) in a triple-zeta basis, and MP2 in a quadruple-zeta one, in the DFT code (28 atoms): 77 s on one H200.", "CCSD(T) in a triple-zeta basis, and MP2 in a quadruple-zeta one, in the DFT code, in which at least one calculation stopped for want of memory (15 atoms): 1,310 s on 16 vCPUs (AMD EPYC).", "CCSD(T) in a triple-zeta basis, and MP2 in a quadruple-zeta one, in the DFT code (15 atoms): 2,216 s on 32 vCPUs (AMD EPYC).", "CCSD(T) in a triple-zeta basis, and MP2 in a quadruple-zeta one, in the DFT code (13 atoms): 118 s on 16 vCPUs (AMD EPYC).", "PBE0-D3(BJ) single points of the two unrelaxed fragments, in the DFT code (15 atoms): 23 s on 8 vCPUs (AMD EPYC)."]}